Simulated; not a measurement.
{"series": "Crystals of M(C16H20)H2 (C16H20 is CC(C)(c1ccc[cH-]1)C(C)(C)c1ccc[cH-]1)", "what_changes": "the metal M, or the crystal's form", "about": "These values are gathered from the members' own records, and the series may have further members that aren't given here. A pair of members is compared in the methods that have both. The methods disagree on it if two put it in opposite orders, each by more than any stated margin, and it's otherwise too close to tell if one is within that margin. Signs are counted likewise. A percentage is null where the mean size is within the margin. Agreement between methods doesn't show that they're right.", "quantities": [{"quantity": "the static energy of sublimation, in kJ/mol", "methods_and_checks": ["Plane-wave PAW DFT in VASP 6.6.1, at 520 eV, without spin–orbit coupling. rev-vdW-DF2 relaxed the crystal, with its cell and in its starting symmetry unless a mode at Γ proved clearly unstable, and the free molecule. r²SCAN-D4, r²SCAN+rVV10 and, in all but the dearest crystals, PBE0-D4 are single points on those structures. The compound is taken to stay this crystal and to evaporate whole: melting, other crystal forms, the loss of a ligand and decomposition weren't calculated, so a value doesn't show that it can be sublimed. In a check against measurements, rev-vdW-DF2 met our marks for enthalpies and temperatures, but missed our mark for changes between like compounds. They're mostly halides, carbonyls, cyclopentadienyls and β-diketonates, with no amide or alkoxide. Some vibrations, single points and gases' shapes were redone after its first scores. On 69 measured crystals the enthalpy's mean error was 13% in rev-vdW-DF2, 13% in r²SCAN-D4, 19% in r²SCAN+rVV10 and 11% in PBE0-D4, with biases of +8%, +3%, +17% and +3%. Part of that is the measurements', as two of one compound differ by 13% on average, in the 39 that have several. In rev-vdW-DF2 the change between 92 like pairs was off by 14 kJ/mol (81% of its mean size), with the right sign in 40 of the 53 changes of 10 kJ/mol or more. On 29, the kelvins at which a measured pressure is reached were off by 8%, 12%, 8% and 12%, in that order of methods, and the pressures by a mean 1.0, 1.6, 1.0 and 1.7 powers of ten. For the 16 metal-organics, hypothetical packings included, log10 of the calculated pressure over the measured one averaged +1.2, +1.9, +0.1 and +2.4, and 9 M(acac)3's entropies of sublimation were 12 to 20% too high, which r²SCAN+rVV10's high enthalpies offset. Hypothetical packings were off by 24% in 25 enthalpies and 15% in 6 temperatures, in rev-vdW-DF2. The worst temperature, ZrBr4's, was off by -44%."], "members": [{"member": "Mo(C16H20)H2 in C2/c, COD 4073560", "rev-vdW-DF2": 122.8, "r²SCAN-D4": 110.4, "r²SCAN+rVV10": 128.4, "PBE0-D4": 107.3}, {"member": "W(C16H20)H2 in C2/c, hypothetical, packed as its analogue in COD 4073560", "rev-vdW-DF2": 124.5, "r²SCAN-D4": 112.0, "r²SCAN+rVV10": 130.1, "PBE0-D4": 110.9}], "agreement": {"margin": 2.0, "all methods": {"on_each_member's_sign": {"agree": 2, "disagree": 0}, "on_each_pair's_order": {"agree": 0, "disagree": 0, "too_close_to_tell": 1}}, "r²SCAN-D4 against rev-vdW-DF2": {"on_each_member's_sign": {"agree": 2, "disagree": 0}, "on_each_pair's_order": {"agree": 0, "disagree": 0, "too_close_to_tell": 1}, "mean_difference": -12.4, "mean_absolute_difference_as_percent_of_the_mean_size": 10.1, "mean_absolute_difference_in_changes_between_members_as_percent_of_their_mean_size": null}, "r²SCAN+rVV10 against rev-vdW-DF2": {"on_each_member's_sign": {"agree": 2, "disagree": 0}, "on_each_pair's_order": {"agree": 0, "disagree": 0, "too_close_to_tell": 1}, "mean_difference": 5.6, "mean_absolute_difference_as_percent_of_the_mean_size": 4.5, "mean_absolute_difference_in_changes_between_members_as_percent_of_their_mean_size": null}, "PBE0-D4 against rev-vdW-DF2": {"on_each_member's_sign": {"agree": 2, "disagree": 0}, "on_each_pair's_order": {"agree": 0, "disagree": 0, "too_close_to_tell": 1}, "mean_difference": -14.5, "mean_absolute_difference_as_percent_of_the_mean_size": 11.8, "mean_absolute_difference_in_changes_between_members_as_percent_of_their_mean_size": null}}}]}